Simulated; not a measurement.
{"subject": "A step of wet etching: the Si–O bond of Si(CH₂CH₂CF₃)(CH₃)₂–OSiH₃, attacked in water by HF with H₃O⁺, with 3 further water molecules", "context": "The cluster is a free molecule that stands for one site of a silylated oxide or low-k film, with no lattice to hold it. The etchant is met in acidified HF. Clusters and etchants are crossed systematically, so this needn't be a workable etch, and one step's rate isn't a film's etch rate.", "cluster_smiles": "C[Si:1](C)(CCC(F)(F)F)[O:2][SiH3]", "etchant_smiles": "[FH:3].[OH3+]", "numbered_atoms": "1 is the centre, 2 leaves it, and 3 or an atom like it attacks. Protons on N, O, S and halogens are free to move, so the names are of the starting forms.", "total_charge": 1, "method": {"search": "A learned potential (OrbMol-v2), with a correction for the solvent that we fitted to DFT, searched at random for the complexes, intermediates and saddles, with protons passing directly or by way of the other molecules. It kept only paths on which the named etchant breaks the named bond, though a water may bind the centre too, and which leave the cluster's other bonds whole. So an attack by another of the molecules, on another bond or on a capping group may be faster. Most of that search ran on a quicker network that we taught to copy the potential, which then refined the lowest. All structures are closed shells, so no path by way of radicals, or of the solid's own electrons and holes, was searched.", "structures_and_vibrations": "B3LYP-D4 in PySCF, in a C-PCM continuum of water with SMD's radii (but at least 2 Å for metals), then converged the lowest candidates, followed each saddle downhill to both its ends by relaxations in short steps, and gave the vibrations, by differences of its forces. Its basis is def2-SVP on H to F, and def2-TZVP on heavier atoms without the main groups' f functions, with diffuse functions on N, chalcogens and halogens. Every structure, vibration and energy here is from DFT or beyond. ", "energies": "Final energies are single points by PySCF, in the def2-TZVPD basis with density fitting, in SMD's continuum of water at 25 °C, with SMD18's radii for Br and I and at least 2 Å for each metal. Elements past Kr have def2's scalar-relativistic core potentials, and there is no other relativity, no spin–orbit coupling and no counterpoise correction. The second continuum is C-PCM, with 1.2 times the van der Waals radii (1.32 Å for H, and at least 2.4 Å for metals) and no surface tensions. The values in a vacuum are on the same structures. There most ions with two or more negative charges don't bind their last electrons, which only the basis holds in. CCSD(T) is a composite estimate of its basis limit in a vacuum, with ωB97M-V's solvation energy added: Hartree–Fock in quadruple zeta, MP2's correlation extrapolated from triple and quadruple zeta (both by PySCF), and Psi4's DLPNO-CCSD(T) less its local MP2 in triple zeta, with its normal cut-offs, but for a tight one on pairs and looser ones on triples. The bases are jun-cc-pV(n+d)Z for H, B to F and Al to Cl, cc-pwCVnZ for the d block, and aug-cc-pwCVnZ less its highest diffuse shell for the heavier p block, with core potentials from Cu on. The d block's outer cores and the heavier p block's d shells are correlated, and other cores are frozen. On 14 small reactions of ours, the local approximation was 0.014 eV (0.6% of their mean size) from canonical CCSD(T) on average, and at most 0.04 eV (3%), and bound every complex a little too weakly.", "charges_and_bond_orders": "Charges, Wiberg's bond orders (both in intrinsic atomic orbitals) and frontier levels are ωB97M-V's in SMD. Atoms are numbered by their lines in that point's own structure, and angles are in degrees.", "free_energies": "A free energy adds to each method's energy the zero-point and thermal terms of a rigid rotor and harmonic oscillator, with Grimme's free-rotor entropy for soft modes, at 1 mol/L. Each state is the lowest arrangement that was found for it, with no symmetry number or entropy of conformers, so values are for one bond. Changes of conformer and of hydrogen bonds, the moves of protons away from an intermediate's centre or within the reactants' and products' complexes, and a metal's uptake of water are all taken to be fast.", "barriers_and_rates": "The barrier is the largest rise in free energy along the path, from the separate reactants, their complex, or any intermediate that is reached before that rise's top. B3LYP-D4, with estimated thermal terms, judges which minima off the path are so reached. But where such a minimum seemed deep enough to raise the barrier, and its way in lay within about 30 kJ/mol of that top, ωB97M-V at 25 °C settles it for all methods. Every method's barrier is along the path that is lowest by ωB97M-V, which needn't be its own lowest. Rates are Eyring's, with no tunnelling or recrossing. The continuum is that of pure water at 25 °C at every temperature, which is a rough stand-in for a hot or concentrated bath, and its own entropy is counted in the energy. Bringing molecules together costs a gas's entropy here, so a barrier from the separate reactants probably grows too fast with temperature, by roughly 15 kJ/mol in 100 K, and these rates give no reliable activation energy."}, "known_errors": "These calculations missed their check against measurements, in every method. On 31 measured rates of molecules in water, ωB97M-V's barriers are 13 kJ/mol (17%) off on average, which is over a hundredfold in rate. It orders 49 of 53 clearly different pairs of molecules' rates rightly, but its differences are about as far off as the measured ones are large. Against 19 etch rates of Si, Ge and their compounds, each taken as one site's barrier, it's 27 kJ/mol (30%) off, and orders only 16 of 21 clear pairs rightly, so it doesn't predict selectivities. Its 22 activation energies are 30 kJ/mol (51%) too low on average. No molecule tested an oxidation, fluoride's attack on Si, or any bond of Si or Ge but Si–O, and nothing tested HfO₂, ZrO₂, a low-k film or any III–V compound but AlN. For Si–O bonds, ωB97M-V's barriers are 13 kJ/mol (19%) too high on average for four methylsiloxanes with H₃O⁺ and OH⁻, but 30 (30%) too low against six etch rates of silica. In our own tests, three new searches in place of the one, with an earlier and less thorough way of following them up, moved 102 barriers by 4 kJ/mol (6%) on average, 13 of them by over 10, and by at most 26. Converging and vibrating the structures again in a triple-zeta basis on every atom moved 21 smaller cases' barriers by 1.2 kJ/mol (1.4%) on average, and by at most 4. The forces leave out the grid's response. Adding it, on a finer grid, moved 34 structures' free energies by 0.3 kJ/mol on average (0.4% of a typical barrier), and by at most 3.", "separate_reactants": {"about": "The zero of every level is the cluster alone at 1 mol/L, and the etchant together with its waters at 1 mol/L, each in the continuum. That leaves out the coming together of HF and H₃O⁺ from a dilute bath, whose free energy is +21 kJ/mol by ωB97M-V at 1 mol/L, from three waters round each.", "cluster": {"centre": "Si2", "centre's_charge": 1.59, "centre's_neighbours": [{"atoms": "Si2–O10", "group": "O(Si), which leaves", "length_ang": 1.668, "bond_order": 0.71, "charge": -1.0, "hydrogen_bonds_accepted": 0}, {"atoms": "Si2–C1", "group": "CH₃", "length_ang": 1.86, "bond_order": 0.84, "charge": -0.91, "angle_from_the_leaving_atom": 107}, {"atoms": "Si2–C3", "group": "CH₃", "length_ang": 1.861, "bond_order": 0.84, "charge": -0.91, "angle_from_the_leaving_atom": 109}, {"atoms": "Si2–C4", "group": "CH₂(C)", "length_ang": 1.877, "bond_order": 0.78, "charge": -0.72, "angle_from_the_leaving_atom": 108}], "highest_filled_eV": -10.181, "lowest_empty_eV": 0.94}, "etchant_with_its_waters": {"molecules": "HF + H₃O⁺ + 3 H₂O", "highest_filled_eV": -12.274, "imaginary_modes_counted_as_real_per_cm": ["30i"]}}, "mechanism": "direct: no adduct of the new group was found to lie on the path", "lowest_path_found": [{"point": "the reactants' complex", "molecules": "Si₂C₅H₁₃OF₃ + HF + H₃O⁺ + 3 H₂O", "free_energy_at_25_C_kJ_per_mol": {"ωB97M-V": 31.4, "PBE0-D3(BJ)": 28.1, "r²SCAN-D4": 30.6, "LC-ωPBE-D3(BJ)": 31.0, "ωB97M-V in C-PCM": 39.1}, "energy_without_thermal_terms_by_ωB97M-V_kJ_per_mol": -38.0, "centre": "Si2", "centre's_charge": 1.57, "centre's_neighbours": [{"atoms": "Si2–O10", "group": "O(Si), which leaves", "length_ang": 1.698, "bond_order": 0.66, "charge": -0.98, "hydrogen_bonds_accepted": 1}, {"atoms": "Si2–C1", "group": "CH₃", "length_ang": 1.855, "bond_order": 0.86, "charge": -0.9, "angle_from_the_leaving_atom": 107}, {"atoms": "Si2–C3", "group": "CH₃", "length_ang": 1.86, "bond_order": 0.85, "charge": -0.91, "angle_from_the_leaving_atom": 108}, {"atoms": "Si2–C4", "group": "CH₂(C)", "length_ang": 1.873, "bond_order": 0.8, "charge": -0.71, "angle_from_the_leaving_atom": 106}]}, {"point": "saddle 1", "what": "Between the two ends of its descents, Si2–F12 forms, Si2–O10 breaks, H30 moves from F12 to O16, H35 moves from O14 to O10 and H39 moves from O16 to O13.", "unstable_mode_per_cm": "249i", "that_mode_mostly_changes": ["F12–H30", "O16–H30", "Si2–F12"], "free_energy_at_25_C_kJ_per_mol": {"ωB97M-V": 81.7, "PBE0-D3(BJ)": 89.1, "r²SCAN-D4": 87.7, "LC-ωPBE-D3(BJ)": 86.2, "ωB97M-V in C-PCM": 85.7}, "energy_without_thermal_terms_by_ωB97M-V_kJ_per_mol": 19.1, "centre": "Si2", "centre's_charge": 1.52, "centre's_neighbours": [{"atoms": "Si2–O10", "group": "OH(Si), which leaves", "length_ang": 1.891, "bond_order": 0.43, "charge": -0.85, "hydrogen_bonds_accepted": 0}, {"atoms": "Si2–C1", "group": "CH₃", "length_ang": 1.862, "bond_order": 0.88, "charge": -0.89, "angle_from_the_leaving_atom": 95}, {"atoms": "Si2–C3", "group": "CH₃", "length_ang": 1.865, "bond_order": 0.88, "charge": -0.88, "angle_from_the_leaving_atom": 96}, {"atoms": "Si2–C4", "group": "CH₂(C)", "length_ang": 1.879, "bond_order": 0.83, "charge": -0.68, "angle_from_the_leaving_atom": 93}, {"atoms": "Si2–F12", "group": "F", "length_ang": 2.211, "bond_order": 0.2, "charge": -0.58, "hydrogen_bonds_accepted": 1, "angle_from_the_leaving_atom": 179}], "other_changing_bonds": [{"atoms": "O10–H35", "length_ang": 1.075, "bond_order": 0.56}, {"atoms": "F12–H30", "length_ang": 1.153, "bond_order": 0.4}, {"atoms": "O14–H35", "length_ang": 1.405, "bond_order": 0.26}, {"atoms": "O16–H30", "length_ang": 1.195, "bond_order": 0.43}], "other_imaginary_modes_counted_as_real_per_cm": ["14i"]}, {"point": "the products' complex", "molecules": "SiC₅H₁₀F₄ + SiH₄O + H₃O⁺ + 3 H₂O", "free_energy_at_25_C_kJ_per_mol": {"ωB97M-V": 13.8, "PBE0-D3(BJ)": 15.7, "r²SCAN-D4": 16.7, "LC-ωPBE-D3(BJ)": 20.9, "ωB97M-V in C-PCM": 15.4}, "energy_without_thermal_terms_by_ωB97M-V_kJ_per_mol": -50.5, "centre": "Si2", "centre's_charge": 1.65, "centre's_neighbours": [{"atoms": "Si2–O10", "group": "OH(Si), which leaves", "length_ang": 4.902, "bond_order": 0, "charge": -0.89, "hydrogen_bonds_accepted": 1}, {"atoms": "Si2–C1", "group": "CH₃", "length_ang": 1.852, "bond_order": 0.85, "charge": -0.91}, {"atoms": "Si2–C3", "group": "CH₃", "length_ang": 1.851, "bond_order": 0.86, "charge": -0.91}, {"atoms": "Si2–C4", "group": "CH₂(C)", "length_ang": 1.868, "bond_order": 0.81, "charge": -0.72}, {"atoms": "Si2–F12", "group": "F", "length_ang": 1.67, "bond_order": 0.57, "charge": -0.57, "hydrogen_bonds_accepted": 1}]}], "barrier": {"at_25_C_kJ_per_mol": {"ωB97M-V": 81.7, "PBE0-D3(BJ)": 89.1, "r²SCAN-D4": 87.7, "LC-ωPBE-D3(BJ)": 86.2, "ωB97M-V in C-PCM": 85.7}, "range_over_the_methods_kJ_per_mol": 7.4, "that_range_as_percent_of_ωB97M-V's_barrier": 9, "by_ωB97M-V_it_runs": "from the separate reactants to saddle 1", "its_parts_by_ωB97M-V_kJ_per_mol": {"energy_in_a_vacuum": -19.2, "the_continuum": 38.3, "zero_point_energy": 6.4, "thermal_enthalpy": 1.2, "minus_T_times_entropy": 55.0}, "the_same_rise_by_the_structures'_B3LYP-D4_kJ_per_mol": 93.7}, "rates": [{"celsius": 25, "barrier_by_ωB97M-V_kJ_per_mol": 81.7, "log10_of_the_rate_per_second_with_1_mol_per_L_of_etchant_with_its_parts_together": {"ωB97M-V": -1.5, "PBE0-D3(BJ)": -2.8, "r²SCAN-D4": -2.6, "LC-ωPBE-D3(BJ)": -2.3, "ωB97M-V in C-PCM": -2.2}}, {"celsius": 80, "barrier_by_ωB97M-V_kJ_per_mol": 92.2, "log10_of_the_rate_per_second_with_1_mol_per_L_of_etchant_with_its_parts_together": {"ωB97M-V": -0.8, "PBE0-D3(BJ)": -1.9, "r²SCAN-D4": -1.7, "LC-ωPBE-D3(BJ)": -1.4, "ωB97M-V in C-PCM": -1.4}}], "net_reaction": {"about": "That bond's reaction with the neutral reagent, between separate molecules in the continuum with no explicit water, each at 1 mol/L but for water, which is pure. Against eight measured equilibria, ωB97M-V's net reactions are 28 kJ/mol (109%) too favourable for the four in which HF replaces a borate's OH, and 6 (47%) off on average for the rest. Against the NBS tables (Wagman et al., J. Phys. Chem. Ref. Data 11, Suppl. 2, 1982), ωB97M-V in SMD hydrates a lone HF 14 kJ/mol (43%) too weakly, and a water 4 kJ/mol (16%) too strongly, which by itself makes the side with HF too high.", "smiles": "C[Si](C)(CCC(F)(F)F)O[SiH3] + F >> C[Si](C)(F)CCC(F)(F)F + O[SiH3]", "free_energy_at_25_C_kJ_per_mol": {"ωB97M-V": -33.1, "PBE0-D3(BJ)": -30.4, "r²SCAN-D4": -35.8, "LC-ωPBE-D3(BJ)": -29.3, "CCSD(T)": -30.6, "ωB97M-V in C-PCM": -29.6}, "energy_without_thermal_terms_by_ωB97M-V_kJ_per_mol": -28.2}, "starts_in_the_search": 8100, "series": ["Si(CH₃)₂R–OSiH₃, in which what changes is the group R on the centre", "Si(CH₂CH₂CF₃)(CH₃)₂–OSiH₃ with each etchant"], "structures_ang": {"the separate cluster": ["C 1.300 1.861 0.999", "Si 1.043 0.350 -0.054", "C 2.277 0.244 -1.443", "C -0.697 0.297 -0.756", "C -1.802 0.377 0.301", "C -3.194 0.313 -0.276", "F -3.443 -0.852 -0.925", "F -4.148 0.423 0.682", "F -3.440 1.302 -1.170", "O 1.231 -0.974 0.943", "Si 1.096 -2.605 1.020", "H 1.155 2.775 0.399", "H 2.322 1.883 1.412", "H 0.588 1.888 1.839", "H 3.309 0.241 -1.055", "H 2.130 -0.675 -2.035", "H 2.170 1.107 -2.121", "H -0.795 -0.633 -1.342", "H -0.792 1.131 -1.472", "H -1.748 1.317 0.871", "H -1.731 -0.449 1.026", "H 2.011 -3.254 0.046", "H -0.296 -3.029 0.720", "H 1.455 -3.039 2.391"], "the reactants' complex": ["C -2.577 -0.793 -0.643", "Si -1.514 -0.347 0.811", "C -2.512 -0.046 2.352", "C -0.400 1.108 0.425", "C 0.633 1.385 1.522", "C 1.415 2.660 1.326", "F 0.629 3.764 1.315", "F 2.324 2.850 2.314", "F 2.115 2.686 0.163", "O -0.480 -1.662 1.102", "Si -0.166 -2.624 2.424", "F -0.061 -1.952 -3.161", "O 1.797 1.584 -2.636", "O 1.153 -2.157 -0.924", "O 2.868 -0.335 -0.988", "O -0.450 0.365 -3.448", "H -3.253 -1.626 -0.390", "H -1.962 -1.097 -1.503", "H -3.194 0.069 -0.947", "H -1.876 0.216 3.213", "H -3.112 -0.932 2.620", "H -3.208 0.792 2.180", "H -1.057 1.984 0.282", "H 0.100 0.926 -0.539", "H 1.373 0.572 1.587", "H 0.161 1.475 2.513", "H 0.921 -3.546 2.028", "H 0.263 -1.787 3.568", "H -1.380 -3.388 2.795", "H -0.251 -0.898 -3.292", "H 2.529 0.386 -1.574", "H 1.631 2.379 -2.102", "H 2.358 1.881 -3.371", "H 0.508 -1.977 -0.175", "H 1.872 -1.383 -0.930", "H 0.648 -2.111 -1.795", "H 2.966 0.070 -0.111", "H 0.361 0.861 -3.146", "H -1.173 0.647 -2.864"], "saddle 1": ["C 2.069 1.008 1.904", "Si 1.096 0.182 0.548", "C 1.984 -0.656 -0.862", "C -0.721 -0.204 0.830", "C -1.454 0.854 1.663", "C -2.950 0.667 1.670", "F -3.573 1.588 2.447", "F -3.498 0.783 0.434", "F -3.333 -0.546 2.139", "O 0.708 1.784 -0.378", "Si 1.366 3.343 -0.310", "F 1.525 -1.712 1.606", "O -1.295 -3.083 -1.032", "O -0.938 1.453 -2.204", "O -0.681 -1.156 -2.952", "O 0.622 -3.648 0.631", "H 2.957 1.514 1.491", "H 2.416 0.278 2.646", "H 1.456 1.762 2.422", "H 2.023 -0.013 -1.754", "H 3.014 -0.902 -0.564", "H 1.483 -1.597 -1.134", "H -0.828 -1.189 1.301", "H -1.181 -0.279 -0.167", "H -1.129 0.836 2.714", "H -1.281 1.872 1.283", "H 1.028 3.949 0.993", "H 2.831 3.247 -0.481", "H 0.739 4.081 -1.425", "H 1.092 -2.662 1.117", "H -2.038 -2.725 -0.522", "H -1.078 -2.383 -1.693", "H 1.310 -4.126 0.139", "H -1.837 1.578 -1.858", "H -0.013 1.638 -1.163", "H -1.151 -1.363 -3.776", "H 0.260 -1.273 -3.166", "H -0.893 0.506 -2.500", "H -0.106 -3.406 -0.039"], "the products' complex": ["C 1.713 0.585 -1.658", "Si 1.335 2.044 -0.582", "C 2.421 3.514 -0.869", "C 1.218 1.613 1.232", "C 0.522 0.282 1.542", "C 0.333 0.045 3.018", "F -0.192 -1.186 3.277", "F -0.508 0.938 3.591", "F 1.489 0.107 3.720", "O -0.443 -2.517 -0.846", "Si 1.026 -3.280 -0.757", "F -0.205 2.526 -1.014", "O -2.393 1.011 -1.380", "O -3.191 0.188 0.868", "O -2.078 -2.279 1.278", "O -1.603 -0.972 -2.708", "H 0.952 -0.200 -1.529", "H 2.694 0.161 -1.389", "H 1.741 0.872 -2.721", "H 2.121 4.361 -0.230", "H 2.378 3.836 -1.922", "H 3.467 3.258 -0.631", "H 2.247 1.603 1.629", "H 0.700 2.450 1.731", "H -0.480 0.224 1.090", "H 1.104 -0.569 1.160", "H 0.858 -4.701 -0.360", "H 1.612 -3.196 -2.113", "H 1.917 -2.612 0.223", "H -1.026 -2.459 -0.043", "H -2.728 0.667 -0.452", "H -0.945 -0.702 -3.368", "H -2.054 0.192 -1.943", "H -2.854 -0.727 1.036", "H -4.158 0.127 0.909", "H -2.680 -3.030 1.403", "H -1.570 -2.213 2.104", "H -1.619 1.601 -1.225", "H -1.120 -1.565 -2.073"]}, "run_times": ["search by a learned potential (OrbMol-v2) plus a model of solvation (39 atoms): 1,118 s on 32 vCPUs (AMD EPYC).", "convergence of saddles, with the descents to their ends, by B3LYP-D4 in C-PCM water, in PySCF (39 atoms): 2,904 s on 16 vCPUs (AMD EPYC).", "relaxation of the lowest candidates by B3LYP-D4 in C-PCM water, in PySCF, 2 runs (39 atoms): 736 to 1,021 s each on 16 vCPUs (AMD EPYC).", "vibrations by B3LYP-D4 in C-PCM water, in PySCF, 3 runs (39 atoms): 1,528 to 2,084 s each on 32 vCPUs (AMD EPYC, Intel Xeon).", "search by a learned potential (OrbMol-v2) plus a model of solvation, 3 runs (15 to 24 atoms): 43 to 392 s each on 16 vCPUs (AMD EPYC).", "relaxation of the lowest candidates by B3LYP-D4 in C-PCM water, in PySCF, 2 runs (20 to 24 atoms): 211 to 624 s each on 8 vCPUs (AMD EPYC).", "vibrations by B3LYP-D4 in C-PCM water, in PySCF, 2 runs (20 to 24 atoms): 262 to 483 s each on 16 vCPUs (AMD EPYC).", "relaxation of the lowest candidates by B3LYP-D4 in C-PCM water, in PySCF, 3 runs (2 to 15 atoms): 12 to 165 s each on 4 vCPUs (AMD EPYC, Intel Xeon).", "vibrations by B3LYP-D4 in C-PCM water, in PySCF, 3 runs (2 to 15 atoms): 7 to 311 s each on 4 vCPUs (AMD EPYC).", "search by a learned potential (OrbMol-v2) plus a model of solvation, 2 runs (2 to 6 atoms): 11 to 18 s each on 4 vCPUs (AMD EPYC).", "def2-TZVPD single points in PySCF, in four functionals in SMD water, and in ωB97M-V also in C-PCM and a vacuum, 3 runs (39 atoms): 1,497 to 1,525 s each on 8 vCPUs (AMD EPYC, Intel Xeon).", "def2-TZVPD single points in PySCF, in four functionals in SMD water, and in ωB97M-V also in C-PCM and a vacuum, 5 runs (2 to 24 atoms): 11 to 743 s each on 4 vCPUs (AMD EPYC)."]}